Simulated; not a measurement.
{"formula": "ZnS2O7", "space_group": "P-1", "property": "shifts of the vibrations at Γ with pressure", "method": {"name": "harmonic modes at Γ, from force constants by perturbation theory in r²SCAN, in cells with 2% less and more volume, with the shape and atoms relaxed", "program": "The DFT code, with our own scripts for the modes and their slopes", "known_error": "In our tests on 14 insulators without moments, half of 62 measured slopes, all under 10 cm⁻¹ per GPa, were met within 0.4, and nine in ten within 1.1."}, "notes": ["A Grüneisen parameter is −d ln ν/d ln V, and a slope is that times the frequency over the bulk modulus, both at zero pressure and 0 K.", "In our tests, two codes' Grüneisen parameters differed by up to 0.15 for lines above 170 cm⁻¹, and mostly by up to 0.4 for those from 90 to 150, and none under 90 was compared. For a line near 90 cm⁻¹ that pressure softens fast, they were −5.9 and −4.4.", "Polar modes are taken at their transverse frequencies.", "The cell's angles change too, so the axes' changes needn't add up to the volume's.", "The remaining notes are on the crystal's structure and ground state.", "The gap in r²SCAN is typically 20 to 30% too narrow, by our tests."], "structure": {"cell": {"a": 4.872, "b": 7.019, "c": 8.162, "alpha": 93.37, "beta": 94.23, "gamma": 107.41}, "sites": [["Zn", "1a", 0, 0, 0], ["Zn", "1h", 0.5, 0.5, 0.5], ["S", "2i", 0.0259, 0.6528, 0.2732], ["S", "2i", 0.3626, 0.7445, 0.8147], ["O", "2i", 0.0977, 0.8241, 0.1778], ["O", "2i", 0.1425, 0.8444, 0.8191], ["O", "2i", 0.1228, 0.3228, 0.5833], ["O", "2i", 0.2654, 0.5736, 0.3048], ["O", "2i", 0.2092, 0.5135, 0.8567], ["O", "2i", 0.4131, 0.1934, 0.0498], ["O", "2i", 0.4609, 0.7342, 0.6521]], "relaxed_in": "r²SCAN", "starting_structure": "a guess, made by putting other elements into another crystal's structure, and relaxing or resizing it with learned potentials"}, "values": {"highest_mode_slope_cm-1_per_GPa": 1.8, "highest_mode_gruneisen_parameter": 0.03, "least_gruneisen_parameter_of_modes_from_50_cm-1": null, "modes": [{"frequency_cm-1": 64, "symmetry": "Ag", "allowed_in": "Raman", "gruneisen_parameter": 1.5, "slope_cm-1_per_GPa": 3.6, "kinetic_energy_and_motion": "O 67%, S 33%; shifts S₂O₇ groups"}, {"frequency_cm-1": 82, "symmetry": "Ag", "allowed_in": "Raman", "gruneisen_parameter": null, "slope_cm-1_per_GPa": null, "kinetic_energy_and_motion": "O 88%"}, {"frequency_cm-1": 94, "symmetry": "Au", "allowed_in": "infrared", "gruneisen_parameter": 0.5, "slope_cm-1_per_GPa": 1.9, "kinetic_energy_and_motion": "Zn 47%, O 40%"}, {"frequency_cm-1": 111, "symmetry": "Ag", "allowed_in": "Raman", "gruneisen_parameter": 1.8, "slope_cm-1_per_GPa": 7.4, "kinetic_energy_and_motion": "O 81%, S 19%; turns S₂O₇ groups"}, {"frequency_cm-1": 121, "symmetry": "Au", "allowed_in": "infrared", "gruneisen_parameter": null, "slope_cm-1_per_GPa": null, "kinetic_energy_and_motion": "O 83%; bends S₂O₇ groups"}, {"frequency_cm-1": 122, "symmetry": "Ag", "allowed_in": "Raman", "gruneisen_parameter": null, "slope_cm-1_per_GPa": null, "kinetic_energy_and_motion": "O 73%, S 27%; shifts S₂O₇ groups"}, {"frequency_cm-1": 124, "symmetry": "Au", "allowed_in": "infrared", "gruneisen_parameter": 0.8, "slope_cm-1_per_GPa": 3.8, "kinetic_energy_and_motion": "O 46%, Zn 34%, S 20%"}, {"frequency_cm-1": 135, "symmetry": "Ag", "allowed_in": "Raman", "gruneisen_parameter": 1.4, "slope_cm-1_per_GPa": 7.4, "kinetic_energy_and_motion": "O 75%, S 25%"}, {"frequency_cm-1": 135, "symmetry": "Au", "allowed_in": "infrared", "gruneisen_parameter": 0.3, "slope_cm-1_per_GPa": 1.5, "kinetic_energy_and_motion": "O 55%, Zn 41%"}, {"frequency_cm-1": 147, "symmetry": "Au", "allowed_in": "infrared", "gruneisen_parameter": 0.9, "slope_cm-1_per_GPa": 5.1, "kinetic_energy_and_motion": "Zn 84%"}, {"frequency_cm-1": 151, "symmetry": "Au", "allowed_in": "infrared", "gruneisen_parameter": 0.5, "slope_cm-1_per_GPa": 2.7, "kinetic_energy_and_motion": "O 61%, Zn 38%"}, {"frequency_cm-1": 159, "symmetry": "Ag", "allowed_in": "Raman", "gruneisen_parameter": 0.7, "slope_cm-1_per_GPa": 4.0, "kinetic_energy_and_motion": "O 91%; bends S₂O₇ groups"}, {"frequency_cm-1": 166, "symmetry": "Au", "allowed_in": "infrared", "gruneisen_parameter": 0.6, "slope_cm-1_per_GPa": 4.0, "kinetic_energy_and_motion": "Zn 54%, O 39%"}, {"frequency_cm-1": 182, "symmetry": "Au", "allowed_in": "infrared", "gruneisen_parameter": 0.8, "slope_cm-1_per_GPa": 5.5, "kinetic_energy_and_motion": "O 54%, Zn 39%"}, {"frequency_cm-1": 189, "symmetry": "Ag", "allowed_in": "Raman", "gruneisen_parameter": 1.58, "slope_cm-1_per_GPa": 11.3, "kinetic_energy_and_motion": "O 77%, S 23%"}, {"frequency_cm-1": 201, "symmetry": "Ag", "allowed_in": "Raman", "gruneisen_parameter": 1.14, "slope_cm-1_per_GPa": 8.6, "kinetic_energy_and_motion": "O 89%; bends S₂O₇ groups"}, {"frequency_cm-1": 202, "symmetry": "Au", "allowed_in": "infrared", "gruneisen_parameter": 0.21, "slope_cm-1_per_GPa": 1.6, "kinetic_energy_and_motion": "Zn 56%, O 39%"}, {"frequency_cm-1": 225, "symmetry": "Au", "allowed_in": "infrared", "gruneisen_parameter": 1.67, "slope_cm-1_per_GPa": 14.3, "kinetic_energy_and_motion": "O 54%, Zn 37%; stretches Zn–O"}, {"frequency_cm-1": 242, "symmetry": "Au", "allowed_in": "infrared", "gruneisen_parameter": 1.32, "slope_cm-1_per_GPa": 12.1, "kinetic_energy_and_motion": "O 63%, Zn 31%"}, {"frequency_cm-1": 274, "symmetry": "Ag", "allowed_in": "Raman", "gruneisen_parameter": 0.55, "slope_cm-1_per_GPa": 5.7, "kinetic_energy_and_motion": "O 94%; bends S₂O₇ groups"}, {"frequency_cm-1": 277, "symmetry": "Au", "allowed_in": "infrared", "gruneisen_parameter": 0.04, "slope_cm-1_per_GPa": 0.5, "kinetic_energy_and_motion": "O 68%, Zn 21%; stretches Zn–O"}, {"frequency_cm-1": 330, "symmetry": "Ag", "allowed_in": "Raman", "gruneisen_parameter": 0.41, "slope_cm-1_per_GPa": 5.2, "kinetic_energy_and_motion": "O 90%; bends S₂O₇ groups"}, {"frequency_cm-1": 330, "symmetry": "Au", "allowed_in": "infrared", "gruneisen_parameter": 0.34, "slope_cm-1_per_GPa": 4.2, "kinetic_energy_and_motion": "O 90%; bends S₂O₇ groups"}, {"frequency_cm-1": 342, "symmetry": "Au", "allowed_in": "infrared", "gruneisen_parameter": 0.5, "slope_cm-1_per_GPa": 6.5, "kinetic_energy_and_motion": "O 79%; bends S₂O₇ groups"}, {"frequency_cm-1": 345, "symmetry": "Ag", "allowed_in": "Raman", "gruneisen_parameter": 0.23, "slope_cm-1_per_GPa": 3.0, "kinetic_energy_and_motion": "O 84%, S 16%; bends S₂O₇ groups"}, {"frequency_cm-1": 371, "symmetry": "Ag", "allowed_in": "Raman", "gruneisen_parameter": 0.5, "slope_cm-1_per_GPa": 7.0, "kinetic_energy_and_motion": "O 87%; bends S₂O₇ groups"}, {"frequency_cm-1": 376, "symmetry": "Au", "allowed_in": "infrared", "gruneisen_parameter": 0.5, "slope_cm-1_per_GPa": 7.1, "kinetic_energy_and_motion": "O 86%; bends S₂O₇ groups"}, {"frequency_cm-1": 450, "symmetry": "Au", "allowed_in": "infrared", "gruneisen_parameter": -0.04, "slope_cm-1_per_GPa": -0.6, "kinetic_energy_and_motion": "O 98%; bends S₂O₇ groups"}, {"frequency_cm-1": 453, "symmetry": "Ag", "allowed_in": "Raman", "gruneisen_parameter": 0.04, "slope_cm-1_per_GPa": 0.7, "kinetic_energy_and_motion": "O 99%; bends S₂O₇ groups"}, {"frequency_cm-1": 507, "symmetry": "Au", "allowed_in": "infrared", "gruneisen_parameter": 0.46, "slope_cm-1_per_GPa": 8.9, "kinetic_energy_and_motion": "O 85%; bends S₂O₇ groups"}, {"frequency_cm-1": 511, "symmetry": "Ag", "allowed_in": "Raman", "gruneisen_parameter": 0.35, "slope_cm-1_per_GPa": 6.8, "kinetic_energy_and_motion": "O 87%; bends S₂O₇ groups"}, {"frequency_cm-1": 544, "symmetry": "Ag", "allowed_in": "Raman", "gruneisen_parameter": 0.07, "slope_cm-1_per_GPa": 1.4, "kinetic_energy_and_motion": "O 74%, S 26%; bends S₂O₇ groups"}, {"frequency_cm-1": 547, "symmetry": "Ag", "allowed_in": "Raman", "gruneisen_parameter": 0.11, "slope_cm-1_per_GPa": 2.4, "kinetic_energy_and_motion": "O 70%, S 30%; bends S₂O₇ groups"}, {"frequency_cm-1": 548, "symmetry": "Au", "allowed_in": "infrared", "gruneisen_parameter": -0.01, "slope_cm-1_per_GPa": -0.2, "kinetic_energy_and_motion": "O 71%, S 28%; bends S₂O₇ groups"}, {"frequency_cm-1": 553, "symmetry": "Au", "allowed_in": "infrared", "gruneisen_parameter": 0.23, "slope_cm-1_per_GPa": 4.8, "kinetic_energy_and_motion": "O 75%, S 24%; bends S₂O₇ groups"}, {"frequency_cm-1": 558, "symmetry": "Ag", "allowed_in": "Raman", "gruneisen_parameter": 0.01, "slope_cm-1_per_GPa": 0.2, "kinetic_energy_and_motion": "O 69%, S 31%; bends S₂O₇ groups"}, {"frequency_cm-1": 571, "symmetry": "Au", "allowed_in": "infrared", "gruneisen_parameter": 0.07, "slope_cm-1_per_GPa": 1.6, "kinetic_energy_and_motion": "O 66%, S 32%; bends S₂O₇ groups"}, {"frequency_cm-1": 586, "symmetry": "Ag", "allowed_in": "Raman", "gruneisen_parameter": 0.07, "slope_cm-1_per_GPa": 1.5, "kinetic_energy_and_motion": "O 78%, S 22%; bends S₂O₇ groups"}, {"frequency_cm-1": 593, "symmetry": "Au", "allowed_in": "infrared", "gruneisen_parameter": 0.08, "slope_cm-1_per_GPa": 1.9, "kinetic_energy_and_motion": "O 75%, S 23%; bends S₂O₇ groups"}, {"frequency_cm-1": 648, "symmetry": "Ag", "allowed_in": "Raman", "gruneisen_parameter": 0.06, "slope_cm-1_per_GPa": 1.5, "kinetic_energy_and_motion": "O 73%, S 27%; bends S₂O₇ groups"}, {"frequency_cm-1": 648, "symmetry": "Au", "allowed_in": "infrared", "gruneisen_parameter": 0.04, "slope_cm-1_per_GPa": 1.0, "kinetic_energy_and_motion": "O 71%, S 28%; bends S₂O₇ groups"}, {"frequency_cm-1": 734, "symmetry": "Au", "allowed_in": "infrared", "gruneisen_parameter": 0.11, "slope_cm-1_per_GPa": 3.1, "kinetic_energy_and_motion": "O 55%, S 44%; stretches S–O"}, {"frequency_cm-1": 735, "symmetry": "Ag", "allowed_in": "Raman", "gruneisen_parameter": 0.19, "slope_cm-1_per_GPa": 5.4, "kinetic_energy_and_motion": "O 89%; stretches S–O antisymmetrically"}, {"frequency_cm-1": 753, "symmetry": "Au", "allowed_in": "infrared", "gruneisen_parameter": 0.2, "slope_cm-1_per_GPa": 5.7, "kinetic_energy_and_motion": "O 87%; stretches S–O antisymmetrically"}, {"frequency_cm-1": 756, "symmetry": "Ag", "allowed_in": "Raman", "gruneisen_parameter": 0.11, "slope_cm-1_per_GPa": 3.2, "kinetic_energy_and_motion": "O 57%, S 43%; stretches S–O symmetrically"}, {"frequency_cm-1": 1057, "symmetry": "Ag", "allowed_in": "Raman", "gruneisen_parameter": 0.05, "slope_cm-1_per_GPa": 2.1, "kinetic_energy_and_motion": "O 97%; stretches S–O symmetrically"}, {"frequency_cm-1": 1063, "symmetry": "Au", "allowed_in": "infrared", "gruneisen_parameter": 0.05, "slope_cm-1_per_GPa": 2.2, "kinetic_energy_and_motion": "O 97%; stretches S–O symmetrically"}, {"frequency_cm-1": 1115, "symmetry": "Au", "allowed_in": "infrared", "gruneisen_parameter": 0.05, "slope_cm-1_per_GPa": 2.0, "kinetic_energy_and_motion": "O 86%; stretches S–O symmetrically"}, {"frequency_cm-1": 1133, "symmetry": "Ag", "allowed_in": "Raman", "gruneisen_parameter": 0.03, "slope_cm-1_per_GPa": 1.4, "kinetic_energy_and_motion": "O 85%, S 15%; stretches S–O symmetrically"}, {"frequency_cm-1": 1222, "symmetry": "Ag", "allowed_in": "Raman", "gruneisen_parameter": 0.05, "slope_cm-1_per_GPa": 2.2, "kinetic_energy_and_motion": "O 56%, S 44%; stretches S–O antisymmetrically"}, {"frequency_cm-1": 1227, "symmetry": "Ag", "allowed_in": "Raman", "gruneisen_parameter": 0.15, "slope_cm-1_per_GPa": 6.8, "kinetic_energy_and_motion": "O 55%, S 45%; stretches S–O antisymmetrically"}, {"frequency_cm-1": 1243, "symmetry": "Au", "allowed_in": "infrared", "gruneisen_parameter": 0.07, "slope_cm-1_per_GPa": 3.5, "kinetic_energy_and_motion": "O 56%, S 44%; stretches S–O antisymmetrically"}, {"frequency_cm-1": 1247, "symmetry": "Ag", "allowed_in": "Raman", "gruneisen_parameter": 0.04, "slope_cm-1_per_GPa": 2.0, "kinetic_energy_and_motion": "O 56%, S 44%; stretches S–O antisymmetrically"}, {"frequency_cm-1": 1248, "symmetry": "Au", "allowed_in": "infrared", "gruneisen_parameter": 0.03, "slope_cm-1_per_GPa": 1.3, "kinetic_energy_and_motion": "O 56%, S 44%; stretches S–O antisymmetrically"}, {"frequency_cm-1": 1270, "symmetry": "Au", "allowed_in": "infrared", "gruneisen_parameter": -0.01, "slope_cm-1_per_GPa": -0.2, "kinetic_energy_and_motion": "O 56%, S 44%; stretches S–O antisymmetrically"}, {"frequency_cm-1": 1284, "symmetry": "Au", "allowed_in": "infrared", "gruneisen_parameter": 0.13, "slope_cm-1_per_GPa": 6.1, "kinetic_energy_and_motion": "O 56%, S 44%; stretches S–O antisymmetrically"}, {"frequency_cm-1": 1355, "symmetry": "Ag", "allowed_in": "Raman", "gruneisen_parameter": 0.03, "slope_cm-1_per_GPa": 1.8, "kinetic_energy_and_motion": "O 55%, S 45%; stretches S–O antisymmetrically"}], "bulk_modulus_GPa": 26, "percent_change_of_axes_for_1_percent_of_volume": {"a": 0.25, "b": 0.06, "c": 0.44}}, "ground_state": {"method": "r²SCAN", "program": "dft", "energy_above_hull_meV_per_atom": 0, "magnetic_order": "none"}, "notes_on_the_results": {"notes": ["The lines at 82, 121 and 122 cm⁻¹ move too unevenly on the two sides to have a single slope. Squeezing and stretching give Grüneisen parameters of 12.26 and 2.94 at 82 cm⁻¹; 2.56 and −1.75 at 121 cm⁻¹; 1.40 and 0.12 at 122 cm⁻¹. Any other figure for such a line is the mean of the two sides', and counts as no value.", "A separate calculation of its harmonic spectrum, by frozen waves, found no imaginary mode at its own wavevectors."]}, "run_times": {"this_property": ["r²SCAN relaxation in a fixed cell, 9 runs (20 atoms, 160 k-points): from 21 s (4 steps) to 80 s (7 steps) on 16 vCPUs (AMD EPYC), summing to 6.3 min.", "r²SCAN DFPT Γ-point phonons with their ground state, 3 runs (20 atoms, 40 k-points): 40 to 66 s each on 16 vCPUs, summing to 2.8 min.", "Together these used 2.4 vCPU-hours."]}}